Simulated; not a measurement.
{"formula": "Hf2O(PO4)2", "space_group": "C2/m", "property": "Seebeck coefficient against doping and temperature", "of": {"carriers": "electrons"}, "method": {"name": "Boltzmann equation at a constant relaxation time, on r²SCAN's bands with spin–orbit coupling", "program": "The DFT code and BoltzTraP2 26.3.1", "known_error": "In our only tests with gaps over 1 eV in r²SCAN, on three oxides and TiCoSb, whose gaps reach 2.2 eV, it fell short of all 14 measured coefficients, typically by a third."}, "notes": ["BoltzTraP2 interpolated the bands from 138 k-points that symmetry leaves distinct, and misses further points near the edges by about 1 meV.", "Each mass is that of one parabolic band with as many electrons and the same conductivity or Seebeck coefficient.", "The values without an axis are for grains of all orientations side by side. In so low a symmetry the axes are the conductivity's principal ones, which are found anew at each doping and temperature.", "While one sign of carrier conducts, the coefficient depends on how the relaxation time changes with energy, and not on its length. The second set of values has scattering in proportion to the density of states, which in doped crystals missed measurements by more, nearly always falling short, and sometimes had the wrong sign.", "The highest power factor is sought among the dopings of 10¹⁷ to 10²¹ per cm³ that give the coefficient the carriers' own sign, and leave the Fermi level within 0.5 eV of the gap.", "Doping only moves the Fermi level in the static crystal's bands, which is crude at 10²¹ per cm³. Phonon drag and polarons are left out, and whether the crystal can be so doped or so heated isn't calculated.", "The remaining notes are on the crystal's structure and ground state.", "The gap in r²SCAN is typically 20 to 30% too narrow, by our tests."], "structure": {"cell": {"a": 13.692, "b": 6.59, "c": 10.075, "beta": 131.69}, "sites": [["Hf", "4i", 0.0571, 0, 0.4028], ["Hf", "4i", 0.3158, 0, 0.8649], ["P", "4i", 0.1698, 0, 0.0427], ["P", "4i", 0.4075, 0, 0.6639], ["O", "4i", 0.0327, 0, 0.8566], ["O", "4i", 0.1142, 0, 0.6565], ["O", "4i", 0.2667, 0, 0.5963], ["O", "4i", 0.2732, 0, 0.025], ["O", "4i", 0.4847, 0, 0.8668], ["O", "8j", 0.0696, 0.3108, 0.3965], ["O", "8j", 0.1849, 0.1899, 0.1422]], "relaxed_in": "r²SCAN", "starting_structure": "a calculated one from the Materials Project"}, "values": {"net_doping_per_cm3": [1e+18, 1e+19, 1e+20, 1e+21], "seebeck_coefficient_microvolt_per_K": {"300 K": [-641, -442, -245, -59], "600 K": [-698, -500, -301, -106], "900 K": [-738, -540, -342, -148]}, "seebeck_coefficient_with_scattering_by_density_of_states_microvolt_per_K": {"300 K": [-607, -409, -216, -32], "600 K": [-669, -470, -272, -74], "900 K": [-706, -507, -309, -110]}, "seebeck_coefficient_by_axis_microvolt_per_K": {"best conducting": {"300 K": [-636, -438, -240, -72], "600 K": [-709, -511, -313, -118], "900 K": [-749, -551, -353, -158]}, "second": {"300 K": [-647, -449, -252, -43], "600 K": [-685, -486, -288, -86], "900 K": [-720, -522, -324, -126]}, "third": {"300 K": [-618, -420, -226, -78], "600 K": [-721, -523, -328, -158], "900 K": [-788, -589, -393, -209]}}, "conductivity_over_relaxation_time_1e18_per_ohm_m_s": {"300 K": [0.014, 0.14, 1.4, 10], "600 K": [0.01, 0.1, 1.0, 7.8], "900 K": [0.0073, 0.073, 0.72, 5.8]}, "conductivity_over_relaxation_time_by_axis_1e18_per_ohm_m_s": {"best conducting": {"300 K": [0.021, 0.21, 2.1, 16], "600 K": [0.015, 0.15, 1.5, 12], "900 K": [0.012, 0.12, 1.1, 9.6]}, "second": {"300 K": [0.02, 0.2, 1.9, 14], "600 K": [0.014, 0.14, 1.4, 9.9], "900 K": [0.0095, 0.095, 0.93, 7.1]}, "third": {"300 K": [0.0015, 0.015, 0.14, 0.93], "600 K": [0.0011, 0.011, 0.1, 0.88], "900 K": [0.0009, 0.009, 0.089, 0.82]}}, "fermi_level_above_the_conduction_band_bottom_eV": {"300 K": [-0.13, -0.08, -0.01, 0.09], "600 K": [-0.32, -0.2, -0.08, 0.07], "900 K": [-0.54, -0.36, -0.18, 0.03]}, "conductivity_mass_in_electron_masses": {"300 K": [2.0, 2.0, 2.0, 2.7], "600 K": [2.7, 2.7, 2.8, 3.6], "900 K": [3.9, 3.9, 3.9, 4.8]}, "seebeck_mass_in_electron_masses": {"300 K": [3.1, 3.1, 3.0, 2.0], "600 K": [2.4, 2.4, 2.4, 1.9], "900 K": [2.2, 2.2, 2.2, 2.0]}, "highest_power_factor_over_relaxation_time_1e10_W_per_m_K2_s": {"300 K": 9.4, "600 K": 12, "900 K": 14}, "doping_at_that_power_factor_per_cm3": {"300 K": 2e+20, "600 K": 4e+20, "900 K": 6e+20}, "seebeck_coefficient_at_that_power_factor_microvolt_per_K": {"300 K": -178, "600 K": -190, "900 K": -192}, "gap_of_these_bands_eV": 5.55}, "ground_state": {"method": "r²SCAN", "program": "dft", "energy_above_hull_meV_per_atom": 0, "magnetic_order": "none"}, "notes_on_the_results": {"notes": ["The bands have a gap of 5.55 eV, against a gap of 5.58 eV without spin–orbit coupling.", "Within 0.3 eV of their bottom, the conduction bands have minima at a point near k = (1, 0.44, −0.5) (2 valleys) and at a point near k = (1, 0.33, −0.5) (2 valleys, 0.26 eV higher). Here k is in the reciprocal axes of the conventional cell. Valleys with a barrier of under 15 meV between them count as one."]}, "run_times": {"this_property": ["r²SCAN+SOC single point with band energies, 2 runs (26 atoms, 36 k-points): 41 s (bands at 35 k-points) and 94 s (bands at 143 k-points) on 16 vCPUs (AMD EPYC).", "BoltzTraP2, band interpolation and Boltzmann transport (26 atoms, 21 bands, 138 irreducible k-points): 6 s on 4 vCPUs (AMD EPYC).", "BoltzTraP2, band interpolation and search for valleys (26 atoms, 21 bands, 138 irreducible k-points): 2 s on 4 vCPUs (AMD EPYC).", "Together these used 37 vCPU-minutes."]}}